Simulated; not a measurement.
{"step": "CoCp(CO)2* → Co(cyclo[CCHCHCHCH])(CO)2* + H*", "covered_by": "Cl*, 12 in the cell, or 8.1 a nm²", "abbreviations": {"Cp": "cyclopentadienyl, C5H5"}, "face": "CoSi₂(111)", "about": "Part of a network of reactions for the thermal atomic layer deposition of CoSi2 on itself. The slab was cut from the crystal at rev-vdW-DF2's lattice (a = 5.349 Å), and is 10.7 Å thick, with its lowest 50% of atoms held and Si outermost. In rev-vdW-DF2 it had the lowest surface energy of 18 endings of 9 low-index faces that aren't polar, each in its smallest cell, at chemical potentials midway between those of the film's equilibria with its two neighbouring solids. In rev-vdW-DF2's tests of this slab with Cl, CO and an adatom, a finer k-mesh than the energies' moved an energy of adsorption by up to 0.02 eV (1.6%), a wider cell (where the site was the same) by 0.01 eV (1.2%), and more held layers by 0.09 eV (7.5%), where the percentages are of those energies' mean size.", "method": "Plane-wave PAW DFT in our DFT code. rev-vdW-DF2 made the structures and vibrations, from starts that learned potentials proposed, and r²SCAN+rVV10, optB88-vdW and RPBE are single points on those structures. optB88-vdW is close kin to rev-vdW-DF2, so their agreement shows little. RPBE has no dispersion, so it binds large fragments too weakly, to the slab and to each other. A star marks what is adsorbed. Energies are electronic, with no zero-point energy unless they say so. PET-MAD ran with D3 dispersion. The slab is Co48Si96, with its lowest 72 atoms held, in a cell of 1.49 nm² by 30 Å, with a dipole correction. Its k-mesh is 2×2 shifted for structures and 3×3 shifted for energies, which are extrapolated from a Gaussian smearing of 0.2 eV. Each energy had a search for lower electronic states. rev-vdW-DF2's also tested for a magnet, and the other methods have spin only where it found one. In a bond or a structure the slab's atoms are marked (s) and the layer's (l), and z is from the slab's highest atom under the layer alone. Atoms count as bonded within 1.22 times the sum of their covalent radii plus 0.1 Å, and hollows of different stacking aren't told apart. Wavenumbers are with the slab held still, so by the reduced mass the stretch of a bond to one of its atoms is too low, by up to about half where that atom is much the lighter. The layer is held still too, so the stretch of a heavy atom's bond to one of its light atoms can be several times too low. The layer's copies are spectators, and whatever the equation names is added to them. Every structure has that same count, which stay whole on the slab but are arranged anew, and its energy is taken against the layer alone, as its own search arranged it, which needn't be the lowest way. What is added can squeeze the spectators into the rest of a small cell, which can cost more than on a wide face at this coverage. Only a metal atom that is added, bare or in a complex, may bond to spectators, and not if one of its ligands is their like. Any other bond to one counts as another species, and so as another step. Whether such a layer would form, or last at a process's temperature, isn't tested here. Each reactant and product is at its lowest found, in a cell of its own with the whole layer. But CoCp(CO)2* was sought by landing the free molecule, so a lower form may lie behind a barrier. A path may pass through such a form, and the values still count from the given one.", "the_layer_alone_in_rev-vdW-DF2": {"copies_by_their_bonds": {"Cl to 1 Si": 12}, "it_rebuilds_the_face": "It moves atoms of the slab by up to about 0.9 Å."}, "search": "The learned potential PET-MAD began 18 scans and 40 guesses with the bonds half made, tried tops in 96 further arrangements of the spectators, and refined the lowest. DFT tried 2 of its lowest paths, and a lower one may exist. Moves between sites, of the spectators too, are taken to be faster than the step.", "known_errors": ["Against 15 barriers of small molecules on Ru, Rh, Ir and NiAl, derived from measurements (three are those of functionals that match molecular beams, one of them RPBE), the mean absolute error was 0.41 eV (46% of the mean size) in rev-vdW-DF2, 0.50 (55%) in r²SCAN+rVV10, 0.35 (39%) in optB88-vdW and 0.16 (18%) in RPBE. On average rev-vdW-DF2 put the 7 from the gas 0.56 eV (77%) too low, the 5 splittings on the surface 0.29 eV (31%) too low and the 3 recombinations 0.28 eV (22%) too high. In rev-vdW-DF2, 29 differences between them of over 0.2 eV (0.87 on average) were 58% off, and 86% had the right sign. So rev-vdW-DF2 missed our pass mark (0.2 eV and 25%, with differences under 50% off and 85% right in sign). RPBE met it. Trends between faces are barely tested. No measured case had a halogen, a precursor or a large ligand, or was on Mo or a silicide.", "In all 26 whole reactions that were checked against tabulated enthalpies (of metal halides, carbonyls and RuO₄), all four methods put the way from the gaseous precursor to the film too far uphill, by a mean 1.6 to 1.9 eV a molecule (47% to 57% of the mean size). Their spread doesn't show this error, and how it's shared among the steps is unknown.", "That check is of clean faces. Among spectators only two values were checked, water's binding among O on Ru and CO's barrier to burning among O on Rh (with 0.44 of a layer, against the measured 0.5), and the mean absolute error was 0.18 eV (20% of the mean size) in rev-vdW-DF2, 0.33 (37%) in r²SCAN+rVV10, 0.18 (21%) in optB88-vdW and 0.27 (30%) in RPBE. These are too few for a pass.", "A lower arrangement may exist. A fragment that is no step's reactant has seldom had such a start.", "Of 161 random states and tops on covered faces, a search twice as long from another seed found one lower by over 0.1 eV for 29 (18%), by 1.12 eV at most, and only a higher one for 25. It found one for 1 of the 2 that had none.", "In 14 random cases with no spin in the narrower cells, VASP's r²SCAN+rVV10 gave the saddles' heights over their two ends within 0.008 eV of this program's on average (1.0% of their mean size), and 0.04 eV at worst."], "outcome": "The top is a saddle that was converged on DFT's forces, with a negative curvature along its mode. DFT relaxations from its two sides gave the structures before and after it. Those could stop at 0.05 eV/Å, so either may be a shelf and no true minimum.", "top_above_the_reactants_eV": {"covered": {"rev-vdW-DF2": 2.4, "r²SCAN+rVV10": 2.47, "optB88-vdW": 2.49, "RPBE": 3.9, "range": "1.50 eV, 53% of their mean size (0.09 eV without RPBE)"}, "clean": {"rev-vdW-DF2": 0.79, "r²SCAN+rVV10": 0.64, "optB88-vdW": 0.96, "RPBE": 1.02}}, "top_above_the_free_molecule_eV": {"covered": {"rev-vdW-DF2": 1.93, "r²SCAN+rVV10": 1.93, "optB88-vdW": 1.86, "RPBE": 4.01, "range": "2.15 eV, 88% of their mean size (0.07 eV without RPBE)", "signs": "agree"}, "clean": {"rev-vdW-DF2": -0.53, "r²SCAN+rVV10": -0.98, "optB88-vdW": -0.36, "RPBE": 1.07}}, "rise_of_the_top_from_the_clean_face_eV": {"rev-vdW-DF2": 2.47, "r²SCAN+rVV10": 2.92, "optB88-vdW": 2.22, "RPBE": 2.94, "range": "0.72 eV, 27% of their mean size (0.70 eV without RPBE)", "signs": "agree"}, "rates": {"about": "By transition-state theory, at kT/h over the highest in free energy of the top and the two sides, with no tunnelling, diffusion or count of equivalent paths. Where two fragments meet, a constant is per site, and is to be multiplied by both coverages. The adsorbate's atoms vibrate harmonically on a rigid slab, with imaginary modes and those under 50 cm⁻¹ raised to that, which understates the entropy of what is loosely bound. They leave out the layer's own vibrations and the entropy of its arrangements. The products apart have no energy here, so no rise to them is counted.", "°C": [200, 300, 400], "forward": {"rev-vdW-DF2_zero_point_change_to_the_top_eV": -0.15, "rev-vdW-DF2_prefactor_over_the_top_at_300_°C_per_s": "1.7e+11", "log10_rate_constant_per_s": {"rev-vdW-DF2": [-12.8, -8.6, -5.6], "r²SCAN+rVV10": [-13.6, -9.2, -6.2], "optB88-vdW": [-13.8, -9.4, -6.3], "RPBE": [-28.8, -21.8, -16.8], "range": [16.0, 13.2, 11.2], "range_without_RPBE": [1.0, 0.8, 0.7]}}, "from_the_gas": {"about": "Of an ideal gas that is trapped at every collision, and then either leaves or takes this step, on 15 sites a nm². It assumes a free way to where the path begins, which may be a ready hole in the layer, so the real chance may be orders of magnitude lower.", "collisions_per_site_and_s_at_10_Pa": [6000.0, 5500.0, 5000.0], "log10_chance_per_collision_if_the_way_in_is_free": {"rev-vdW-DF2": [-25.2, -21.6, -19.1], "r²SCAN+rVV10": [-25.2, -21.6, -19.1], "optB88-vdW": [-24.3, -20.9, -18.5], "RPBE": [-47.3, -39.9, -34.6], "range": [23.0, 19.0, 16.1], "range_without_RPBE": [0.9, 0.7, 0.6]}}}, "in_rev-vdW-DF2": {"apart": {"CoCp(CO)2*": "it lies clear of the slab"}, "along_the_path": {"before": {"eV_against_the_top_on_the_structures_mesh": -0.27, "parting_C10–H11_Å": 1.12, "bonded": "C to 1 Si; Co to a spectator's Cl"}, "top": {"eV_against_the_top_on_the_structures_mesh": 0.0, "parting_C10–H11_Å": 1.3, "bonded": "C to 1 Si"}, "after": {"eV_against_the_top_on_the_structures_mesh": -0.84, "parting_C10–H11_Å": 2.61, "bonded": "C to 1 Si; H to 1 Co and 1 Si"}}, "at_the_top": {"bonds_to_the_slab_Å": {"C10–Si(s)": [1.94]}, "own_bonds_Å": {"Co1–C2": 2.05, "Co1–C4": 2.06, "C2–C4": 1.43, "Co1–C6": 2.07, "C4–C6": 1.42, "Co1–C8": 2.1, "C6–C8": 1.42, "Co1–C10": 2.32, "C2–C10": 1.48, "C8–C10": 1.47, "C10–H11": 1.3, "Co1–C12": 1.75, "C12–O13": 1.15, "Co1–C14": 1.76, "C14–O15": 1.15}, "bader_charge_e": -0.14, "bader_charges_e": {"Co1": 0.69, "C2": -0.11, "C4": -0.06, "C6": -0.07, "C8": -0.11, "C10": -0.68, "C12": 0.96, "O13": -1.09, "C14": 0.95, "O15": -1.09}, "work_function_eV": {"the_layer_alone": 5.96, "with_it": 5.12}, "wavenumbers_cm-1": "540i 30 62 65 80 83 95 119 125 195 234 314 366 389 405 457 486 509 547 557 589 604 808 826 835 849 902 913 937 992 1031 1054 1104 1146 1260 1265 1348 1382 1405 2004 2034 3136 3149 3180 3201", "to_the_nearest_spectators_Å": ["H9–Cl(l) 2.27", "H3–Cl(l) 2.43", "H3–Cl(l) 2.45"], "structure_Å": "Co1 0.00 0.00 3.84; C2 -1.43 -1.12 2.89; H3 -2.41 -0.73 2.63; C4 -1.11 -1.71 4.15; H5 -1.80 -1.83 4.98; C6 0.27 -2.04 4.13; H7 0.86 -2.45 4.94; C8 0.78 -1.67 2.85; H9 1.82 -1.76 2.55; C10 -0.31 -1.30 1.94; H11 -0.69 -2.27 1.16; C12 -1.05 1.25 4.49; O13 -1.74 2.02 4.98; C14 1.43 0.69 4.59; O15 2.32 1.12 5.18; Si(s) -0.05 -0.77 0.09; Cl(l) 3.62 -3.04 2.01; Cl(l) -3.45 1.38 2.04; Cl(l) -4.17 -1.73 1.25"}}, "notes": ["CoCp(CO)2* is bound differently on the clean face (Co to 1 Co and 1 Si; C to 1 Co), so the two faces' values are of unlike states.", "The two faces' tops are bound in unlike ways, so their difference includes a change of path.", "In RPBE the reactant lies above the free molecule at this structure, so barriers and rates from that state mean little there."], "doubts": ["Some of these results are doubtful; see the notes after them."], "notes_on_the_results": {"doubts": ["CoCp(CO)2*, with the layer, moves an atom of the slab by about 0.95 Å, so it doesn't simply lie on the face as that was cut.", "The top, with the layer, moves an atom of the slab by about 1.52 Å, so it doesn't simply lie on the face as that was cut."]}, "run_times": ["a search for a fragment's layers with the learned potential PET-MAD (168 atoms): 7,749 s on 16 vCPUs (AMD EPYC).", "anneals by molecular dynamics, and relaxations with a learned potential, and not DFT (156 atoms): 83 s on one shared H100.", "relaxations with a learned potential, and not DFT (156 atoms): 1 s on one shared H100.", "rev-vdW-DF2 relaxation of a slab in our DFT code, 5 runs (156 atoms): 94 to 248 s each on 16 vCPUs (AMD EPYC, Intel Xeon).", "rev-vdW-DF2 single point on a slab in our DFT code, with a search for lower electronic states, 4 runs (156 to 171 atoms): 70 to 935 s each on 16 vCPUs (AMD EPYC, Intel Xeon).", "a search for a fragment's poses with the learned potential PET-MAD (159 atoms): 2,742 s on 16 vCPUs (AMD EPYC).", "a search for a step's saddles with the learned potential PET-MAD, 2 runs (159 to 171 atoms): 2,851 to 3,943 s each on 16 vCPUs (AMD EPYC).", "a search for a fragment's poses among spectators with the learned potential PET-MAD (171 atoms): 1,617 s on 16 vCPUs (Intel Xeon).", "rev-vdW-DF2 search for a saddle and its ends in our DFT code, with the learned potential PET-MAD choosing the steps (171 atoms): 1,825 s on 16 vCPUs (AMD EPYC).", "r²SCAN+rVV10 single point on a slab in our DFT code, with a search for lower electronic states, 2 runs (156 to 171 atoms): 263 to 715 s each on 16 vCPUs (AMD EPYC, Intel Xeon).", "optB88-vdW single point on a slab in our DFT code, with a search for lower electronic states, 2 runs (156 to 171 atoms): 88 to 101 s each on 16 vCPUs (AMD EPYC).", "RPBE single point on a slab in our DFT code, with a search for lower electronic states, 2 runs (156 to 171 atoms): 64 to 127 s each on 16 vCPUs (AMD EPYC, Intel Xeon).", "rev-vdW-DF2 force constants of an adsorbate by finite differences in our DFT code, 3 runs (171 atoms): 889 to 2,842 s each on 16 vCPUs (AMD EPYC, Intel Xeon)."]}